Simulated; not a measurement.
{"formula": "Cu2O(SeO3)", "space_group": "P2_13", "property": "lattice thermal conductivity", "of": {"temperature_K": 600}, "method": {"name": "the phonons' Boltzmann equation with three-phonon, four-phonon and isotope scattering but none by spins, and wave-like tunnelling between branches, on forces from r²SCAN", "program": "The DFT code, phono3py 4.13 and FourPhonon 1.3, with our own scripts for the force constants", "known_error": "In our tests near 300 K, some in PBEsol, crystals that were too anharmonic for this method or had imaginary modes came out at 0.3 to 4 times the measured value."}, "notes": ["The crystal is taken as perfectly ordered, and any mixing of its elements on one kind of site, as in a solid solution, would usually lower the conductivity, and greatly if their masses differ widely.", "The forces are those of the ferrimagnetic state that was calculated, at 0 K. Heat that the spins carry is left out, and so is their scattering of phonons. That scattering would lower the lattice's part, above all where the spins are disordered. In our test at 300 K, MnF₂, MnO and MnTe, and NiO and Fe₂O₃ with a U, came out at 0.7 to 1.4 times their measured conductivities, but Cr₂O₃ at 3.4 times.", "An element's sites are numbered in the order in which the structure lists them.", "Wavevectors q are in the reciprocal axes of the conventional cell.", "The remaining notes are on the crystal's structure and ground state.", "A real form can lie above another if it is made at high pressure or temperature. DFT can also misrank two forms, as r²SCAN puts rutile above anatase, and hcp Co above bcc.", "r²SCAN binds monovalent Cu in oxides too weakly against divalent Cu and the metal, by about 0.1 eV for each Cu atom in our test against measurement. So it makes Cu₂O unstable against CuO and Cu, though the real one is stable.", "r²SCAN can choose the wrong magnetic order, or give one to a crystal that really has none."], "caution": "Some of these results are doubtful; see the notes after them.", "values": {"conductivity_W_per_m_K": null}, "structure": {"cell": {"a": 8.927}, "sites": [["Cu", "4a", 0.3641, 0.3641, 0.3641], ["Cu", "12b", 0.1173, 0.3768, 0.1263], ["Se", "4a", 0.0388, 0.0388, 0.0388], ["Se", "4a", 0.7917, 0.7917, 0.7917], ["O", "4a", 0.2396, 0.2396, 0.2396], ["O", "4a", 0.4872, 0.4872, 0.4872], ["O", "12b", 0.0176, 0.2832, 0.7317], ["O", "12b", 0.0199, 0.7194, 0.438]], "relaxed_in": "r²SCAN", "starting_structure": "a calculated one from the Materials Project"}, "ground_state": {"method": "r²SCAN", "program": "dft", "energy_above_hull_meV_per_atom": 8, "magnetic_order": "ferrimagnetic"}, "notes_on_the_results": {"notes": ["The conductivity isn't settled, since at 600 K the calculated widths of its phonons are on average 19.9% of their frequencies, counting none as over 100%, and we trust this perturbation theory only up to 8%. Without four-phonon scattering, whose calculated rates are unsure once they are so high, the mean width would be 7.4%. The fitted force constants give no imaginary phonon.", "The solution itself came to 0.71 W/(m K), as a mean over directions. That and the figures below may be far off, and count as no values. In our tests, crystals that were too anharmonic mostly came out at 0.4 to 0.9 times their measured conductivities, but CuI at 4 times. The force constants were fitted to the forces in 26 randomly displaced supercells, with Born charges found by perturbation theory with PBEsol+U, on the crystal as relaxed in that, with a U of 7 eV on Cu.", "The heat capacity is 3.03 MJ/(m³ K). In displacements as large as classical thermal motion's, the cubic forces are 24% of the harmonic ones. The strongest bonds set that figure, which says little of a loosely held atom. Over all the modes, most of which carry little heat, the phonons' widths are on average 19.9% of their frequencies, and would be 7.4% without four-phonon scattering. Four-phonon collisions make 44% of the scattering of those that carry the heat.", "Half of the heat is carried by phonons below 44 cm⁻¹, and nine tenths below 285, in a spectrum that reaches 796 and whose widest gap runs from 580 to 680. Half is carried by free paths of over 0.61 nm, in modes that hold 0.89% of the heat capacity. Half is carried by phonons that are faster than 1.7 km/s, and half by those that live longer than 0.41 ps. These medians follow whichever modes still carry the heat, so more scattering can raise them.", "By frequency, in steps of 50 cm⁻¹ from zero, the shares of the heat are 54, 7, 6, 4, 10, 10, 2, 1 and 1%, with 5% above 450. By branch, counted from the lowest at each wavevector, the first 6 carry 12, 29, 14, 3, 0 and 0%, and the other 162 together 42%.", "These are the 8 modes with the largest shares of the heat on this mesh of 125 wavevectors, each with its number of equivalent wavevectors, its frequency, speed and lifetime, and their joint share: branch 2 at q = (1/5, 0, 0), ×6, 18 cm⁻¹, 2.4 km/s, 3.9 ps, 13.8%; branch 3 at q = (1/5, 0, 0), ×6, 32 cm⁻¹, 3.6 km/s, 1.4 ps, 10.9%; branch 2 at q = (1/5, 1/5, 0), ×12, 25 cm⁻¹, 2.3 km/s, 1.0 ps, 5.8%; branch 1 at q = (1/5, 0, 0), ×6, 17 cm⁻¹, 2.2 km/s, 1.4 ps, 4.1%; branch 2 at q = (1/5, 1/5, 1/5), ×8, 29 cm⁻¹, 2.0 km/s, 1.2 ps, 3.1%; branch 3 at q = (1/5, 1/5, 0), ×12, 44 cm⁻¹, 3.2 km/s, 0.18 ps, 2.0%; branch 1 at q = (2/5, 2/5, 0), ×12, 44 cm⁻¹, 1.7 km/s, 0.83 ps, 1.8%; branch 1 at q = (1/5, 1/5, 0), ×12, 23 cm⁻¹, 2.1 km/s, 0.33 ps, 1.6%. The modes nearest Γ also stand for the longer waves that the mesh misses, so their shares, and those of the lowest frequencies, depend on the mesh. The four-phonon rates are sampled at random, so the lifetime and share of a mode that is scattered mostly that way can be far off.", "It would be 19% higher without four-phonon scattering, the same with one isotope of each element, and the same by relaxation times. Tunnelling between modes gives 88% of it, or 0.62 W/(m K), which is left out of the shares of the heat above. In grains of 100 nm, whose walls scatter every phonon, it is 0.71 W/(m K), or 100% as much. That includes 0.62 W/(m K) of tunnelling, which was calculated again with the walls' scattering added to the modes' widths. Of the heat in those grains, tunnelling aside, half is carried below 44 cm⁻¹ and nine tenths below 290, and the lowest three branches carry 53%. Tunnelling isn't calculated again for the mean values without four-phonon scattering and with one isotope of each element, but is held at 0.62 W/(m K).", "By the fitted force constants, the lowest optical mode at Γ is 51 cm⁻¹, with 42% of its kinetic energy on Cu (26% on Cu2 and 16% on Cu1), 35% on O (25% on O3) and 23% on Se (14% on Se2); and the lowest mode of the waves that double the cell, at X, is 38 cm⁻¹, moving the atoms mostly across the wavevector, with 45% of its kinetic energy on Cu (31% on Cu2 and 14% on Cu1), 30% on O (16% on O3) and 25% on Se (13% on Se2 and 12% on Se1). Under 40 cm⁻¹ the fit can be off by tens of cm⁻¹, and can hide a weak instability. A mode can be low because its atoms are heavy, so these shares needn't show which atom is held most loosely.", "At 600 K its phonons are strongly damped. Heat then also shifts their frequencies, which is left out, and can change the value by a third or more.", "A separate calculation of its harmonic spectrum, by frozen waves, found no imaginary mode at its own wavevectors.", "The remaining notes are on the crystal's structure and ground state.", "The crystal lies 8 meV per atom above another structure of this formula, one from the Materials Project in space group P2_1/c.", "Without a U, the gap in r²SCAN of a compound with moments on an open d shell can be several times too narrow."]}, "run_times": {"this_property": ["Drawing of randomly displaced supercells: 3 s on 4 vCPUs (AMD EPYC).", "r²SCAN single point, 30 runs (spin-polarised): from 45 s (224 atoms, 2 k-points) to 9.2 min (280 atoms, 4 k-points) on 16 vCPUs, summing to 1.9 h.", "PBEsol+U single point, 3 runs (56 atoms, spin-polarised): from 32 s (3×3×3 k-mesh) to 50 s (54 k-points) on 16 vCPUs (Intel Xeon), summing to 1.9 min.", "PBEsol+U search for the lowest filling of the orbitals (56 atoms, 4 k-points, spin-polarised, light settings): 62 s on 4 vCPUs (Intel Xeon).", "PBEsol+U relaxation (56 atoms, 3×3×3 k-mesh, spin-polarised, 6 steps): 22 s on 16 vCPUs (AMD EPYC).", "PBEsol+U single point with band energies, 2 runs (56 atoms, 54 k-points, spin-polarised): 74 s (bands at 13 k-points) and 2.0 min (bands at 33 k-points) on 16 vCPUs (Intel Xeon).", "PBEsol+U DFPT permittivity and Born charges with their ground state (56 atoms, 3×3×3 k-mesh, further k-points of its own for the field's response, spin-polarised): 2.7 min on 16 vCPUs (Intel Xeon).", "phono3py and FourPhonon, phonon Boltzmann transport with three-phonon scattering and randomly sampled four-phonon processes, after a fit of force constants to given forces (56 atoms, 125 three-phonon q-points): 7.4 min on 16 vCPUs (AMD EPYC).", "Together these used 35 vCPU-hours."]}}